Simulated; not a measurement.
{"formula": "Bi2ScInO6", "space_group": "R3", "property": "electronic permittivity and Born charges", "method": {"name": "HSE06 perturbation theory, with the ions held, on the structure from r²SCAN", "program": "dft", "known_error": "In our tests of HSE06 on 19 crystals without moments, the electronic permittivity was typically 2% from the measured one, and at worst 35% too low."}, "notes": ["The indices and the reflectance, at normal incidence, hold well below the gap and above the vibrations, and the polarisability is by Clausius and Mossotti's relation. A single permittivity is a mean over directions, and the single index and the reflectance follow from the mean electronic permittivity. The principal indices are listed lowest first, and the birefringence is their spread.", "Tensors have x along a and y in the plane of a and b, and a Born tensor is that of the atom at its site's listed position, with a row for each direction of the field. An element's sites are numbered in the structure's order.", "The structure's stability wasn't tested in HSE06.", "The values leave out spin–orbit coupling.", "The remaining notes are on the crystal's structure and ground state.", "With spin–orbit coupling a gap in r²SCAN is usually too narrow, so it needn't be nearer the real one than the gap without."], "structure": {"cell": {"a": 5.806, "c": 14.532}, "sites": [["Bi", "3a", 0, 0, 0], ["Bi", "3a", 0, 0, 0.4999], ["Sc", "3a", 0, 0, 0.2148], ["In", "3a", 0, 0, 0.7156], ["O", "9b", 0.0962, 0.3575, 0.2755], ["O", "9b", 0.0968, 0.7286, 0.777]], "relaxed_in": "r²SCAN", "starting_structure": "a calculated one from the Alexandria database"}, "values": {"electronic_permittivity": 5.04, "refractive_index": 2.25, "principal_refractive_indices": [2.204, 2.266, 2.266], "birefringence": 0.062, "reflectance_below_the_gap": 0.147, "electronic_polarisability_Å3_per_formula_unit": 19.4, "electronic_permittivity_tensor": [[5.14, 0, 0], [0, 5.14, 0], [0, 0, 4.86]], "born_charges_e": [{"site": "Bi1", "mean": 4.46, "tensor": [[4.51, -0.38, 0], [0.38, 4.51, 0], [0, 0, 4.37]]}, {"site": "Bi2", "mean": 4.52, "tensor": [[4.65, 0.42, 0], [-0.42, 4.65, 0], [0, 0, 4.25]]}, {"site": "Sc", "mean": 3.79, "tensor": [[3.93, 0, 0], [0, 3.93, 0], [0, 0, 3.52]]}, {"site": "In", "mean": 3.49, "tensor": [[3.57, -0.04, 0], [0.04, 3.57, 0], [0, 0, 3.33]]}, {"site": "O1", "mean": -2.73, "tensor": [[-2.48, -0.27, 0.84], [-0.04, -3.18, 0.14], [0.82, -0.04, -2.55]]}, {"site": "O2", "mean": -2.69, "tensor": [[-3.16, 0.07, 0.53], [-0.16, -2.29, 0.55], [0.35, 0.64, -2.61]]}]}, "ground_state": {"method": "r²SCAN", "program": "dft", "energy_above_hull_meV_per_atom": 31, "magnetic_order": "none"}, "notes_on_the_results": {"notes": ["The remaining notes are on the crystal's structure and ground state.", "Without spin–orbit coupling, a wide gap in r²SCAN of an oxide of Bi is typically within about 10% of the measured edge of absorption."]}, "run_times": {"this_property": ["HSE06 single point (10 atoms, 16 k-points): 9 s on 16 vCPUs (AMD EPYC).", "HSE06 DFPT permittivity and Born charges with their ground state (10 atoms, 16 k-points, further k-points of its own for the field's response): 32 s on 16 vCPUs (AMD EPYC).", "Together these used 11 vCPU-minutes."]}}